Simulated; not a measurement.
{"formula": "Mg2VO2(BO3)", "space_group": "Pbam", "property": "magnetic ground state among collinear orders", "method": {"name": "r²SCAN+U (U = 1 eV on V)", "program": "dft", "known_error": "On oxides and halides with a U in our tests, it told rightly whether a magnet has a net moment or is an antiferromagnet in 158 of 184, missed measured ordered moments by 0.3 μB on average, and gave an order to 10 of 11 that really have none. Its competing phases and elements may have used one too. Put on one zero, their energies agreed within 0.13 meV per atom in nine of ten, but about one magnetic run in fifty ended in another state."}, "notes": ["The moments are spins alone, and a site's is that within a sphere whose radius is about 0.4 of its atom's shortest bond.", "In our tests on oxides, the gap in r²SCAN with a U missed measured ones by 0.5 eV on average, and was about as often too wide as too narrow."], "caution": "Some of these results are doubtful; see the notes after them.", "structure": {"cell": {"a": 9.271, "b": 12.313, "c": 2.992}, "sites": [["Mg", "2a", 0, 0, 0], ["Mg", "2d", 0, 0.5, 0.5], ["Mg", "4g", 0.0022, 0.2814, 0], ["V", "4h", 0.2397, 0.1154, 0.5], ["B", "4h", 0.2253, 0.8606, 0.5], ["O", "4g", 0.1081, 0.1424, 0], ["O", "4g", 0.117, 0.5772, 0], ["O", "4h", 0.1263, 0.3581, 0.5], ["O", "4h", 0.1487, 0.9573, 0.5], ["O", "4h", 0.1486, 0.7638, 0.5]], "relaxed_in": "r²SCAN+U (U = 1 eV on V)", "starting_structure": "a guess, made by putting other elements into another crystal's structure, and relaxing or resizing it with learned potentials"}, "values": {"magnetic_order": "antiferromagnetic", "kind_of_order_is_decided_in_this_method": false, "net_moment_μB_per_formula_unit": 0.0, "site_moments_μB": {"V": [1.52, -1.52]}, "list_of_orders": [{"order": "the ground state's order (spins opposed in none of the V–V pairs at 2.99 Å, all at 5.28 Å, all at 5.60 Å and none at 5.70 Å)", "energy_meV_per_magnetic_atom": -0.7}, {"order": "spins opposed in none of the V–V pairs at 2.99 Å, all at 5.28 Å, none at 5.60 Å and half at 5.70 Å", "energy_meV_per_magnetic_atom": -0.4}, {"order": "spins opposed in none of the V–V pairs at 2.99 Å, half at 5.28 Å, half at 5.60 Å and half at 5.70 Å", "energy_meV_per_magnetic_atom": -0.2}, {"order": "spins opposed in none of the V–V pairs at 2.99 Å, all at 5.28 Å, all at 5.60 Å and all at 5.70 Å", "energy_meV_per_magnetic_atom": -0.1}, {"order": "parallel spins", "energy_meV_per_magnetic_atom": 0}, {"order": "spins opposed in all of the V–V pairs at 2.99 Å, none at 5.28 Å, none at 5.60 Å and all at 5.70 Å", "energy_meV_per_magnetic_atom": 4.0}]}, "ground_state": {"method": "r²SCAN+U", "program": "dft", "energy_above_hull_meV_per_atom": 0}, "notes_on_the_results": {"notes": ["By their coarse meshes of k-points, the list's energies can be several meV off.", "The magnetic order is undecided, since the lowest states are too close to rank with confidence. One of them has a net moment of 1.0 μB per formula unit, and the values are for another. Spins are parallel out to 2.99 Å, and opposed in all of the V–V pairs at 5.28 Å and in all at 5.60 Å. The spins form (010) layers 2.8 to 3.3 Å apart, two up and two down.", "This is the lowest state found from 15 collinear starts. The list's distances and energies, per V, are from rougher runs with fewer k-points, on the structure relaxed from parallel spins. With the full k-points, and relaxed only where that promised a gain, this state lies 0.7 meV per V below parallel spins. Relaxing this order promised next to no gain, so its structure is the one to which the parallel start relaxed. The gap depends on the order: in r²SCAN+U and on the same k-points, another state, with a net moment of 1.0 μB per formula unit, has a gap that is 0.10 eV narrower. The list leaves out further states, from 0.0 up.", "The electrons with a U may settle in several states, and this is the lowest that a search found in this cell."]}}